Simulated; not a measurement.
{"formula": "Co2Pt", "space_group": "C2/m", "property": "surface energy and work function", "of": {"face": "(0 0 1)", "termination": "half a plane of Co, with Pt at 0.89 Å beneath it as cut"}, "method": {"name": "r²SCAN on a slab", "program": "dft", "known_error": "In our r²SCAN tests on four faces of Fe and Ni, work functions were 0.25 to 1.0 eV too low, and Fe's mean surface energy matched measurement; other magnets' are untested."}, "notes": ["The slab was started in the crystal's magnetic order, and no other was tried at the face.", "The surface stress is rough: in our test on one face of a metal, it went from 0.8 to 1.9 N/m with the mesh and the thickness.", "The moments are sizes, for each element's outermost atoms, however deep those lie. Each is within a sphere whose radius is about 0.4 of its atom's shortest bond, so a change in that bond at the face changes the value by that alone.", "The cut leaves half of one plane on each side, and a face that ends in a whole plane can have very different values.", "The cut breaks 33.0 Co–Pt (2.60 to 2.67 Å), 19.8 Co–Co (2.61 to 2.65 Å) and 13.2 Pt–Pt (2.72 Å) bonds per nm², for the two new faces together.", "The slab is bare and stoichiometric. A learned potential (PET-OMat) chose its cut and starting positions, from which r²SCAN relaxed it. A reconstruction may have been missed, and no other thickness was tried.", "The values leave out spin–orbit coupling.", "The remaining notes are on the crystal's structure and ground state.", "r²SCAN puts the magnetic metals Cr, Fe and Co too low in energy beside many of their compounds, so one that has been made can seem unstable, most of all where that element is among its competing phases.", "r²SCAN can give a metal moments that are too large, or that the real one lacks, and can choose the wrong order."], "values": {"surface_energy_J_per_m2": 2.18, "work_function_eV": 4.68, "tensile_surface_stress_averaged_over_directions_N_per_m": 2.3, "outer_atoms_move_out_from_slab_middle_A": {"Co": -0.37}, "moment_within_spheres_of_topmost_atoms_μB": {"Co": 2.19, "Pt": 0.39}, "their_moment_within_spheres_in_the_crystal_μB": {"Co": 2.13, "Pt": 0.38}}, "structure": {"cell": {"a": 8.197, "b": 3.702, "c": 5.22, "beta": 107.31}, "sites": [["Co", "2a", 0, 0, 0], ["Co", "2c", 0, 0, 0.5], ["Co", "4i", 0.3314, 0, 0.1619], ["Pt", "4i", 0.3398, 0, 0.6778]], "relaxed_in": "r²SCAN", "starting_structure": "a calculated one from the Alexandria database", "slab": {"atoms": 36, "thickness_A": 15.0, "surface_cell": {"a": 4.5, "b": 6.9, "gamma": 102.1}}}, "ground_state": {"method": "r²SCAN", "program": "dft", "energy_above_hull_meV_per_atom": 47, "magnetic_order": "ferromagnetic"}, "notes_on_the_results": {"notes": ["Another cut of this face gives 2.16 J/m², as the mean of its two sides.", "The remaining notes are on the crystal's structure and ground state.", "Another structure of this formula, one from Alexandria in space group Pnma, lies 6 meV per atom below the crystal."]}, "run_times": {"this_property": ["The learned potential PET-OMat, first guess at the structure, which DFT may not use (6 atoms): 10 s on 4 vCPUs (AMD EPYC).", "The learned potential PET-OMat, screening and relaxations of candidate slabs, 3 runs (at most 96 atoms): from 23 s (1 face) to 3.1 min (15 faces) on 16 vCPUs, summing to 4.1 min.", "r²SCAN relaxation in a fixed cell, 5 runs (spin-polarised, cell with vacuum): from 32 s (18 atoms, 70 k-points, 5 steps) to 6.3 min (36 atoms, 35 k-points, 5 steps) on 16 vCPUs, summing to 18 min.", "r²SCAN single point, 10 runs (spin-polarised): from 69 s (6 atoms, 3,150 k-points) to 9.0 min (36 atoms, 104 k-points, cell with vacuum) on 16 vCPUs (Intel Xeon), summing to 32 min.", "Together these used 15 vCPU-hours.", "These runs were for 5 cuts of its faces together."]}}